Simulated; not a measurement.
{"formula": "KPbSbBr6", "space_group": "P-31c", "property": "refractive index and optical absorption", "method": {"name": "r²SCAN+rVV10 by independent particles, moved to HSE06's gap, without excitons, local fields, phonons or spin–orbit coupling", "program": "dft", "known_error": "In our tests on 54 crystals with direct gaps over 1.2 eV, it missed the refractive index measured below the gap by 3% on average, while Abbe numbers were about a quarter too high, and absorption near the edge was often only half the measured."}, "notes": ["If p, d or f levels of Pb and Sb form a band edge, spin–orbit coupling mixes them, which can brighten a weak or forbidden transition, though not one that parity forbids, and can shrink the spread between polarisations.", "The onsets share the error of HSE06's gap. In our tests on ten halides of Tl or Pb, HSE06 without spin–orbit coupling missed the measured gap by 0.3 eV on average, either way.", "In our tests on five halides of Tl or Pb, HSE06's gap with the coupling was 0.4 to 1.0 eV narrower than the measured one.", "The remaining notes are on the crystal's structure and ground state.", "Without spin–orbit coupling, the gap in r²SCAN+rVV10 of a halide of Tl or Pb is typically about 10% too narrow.", "With spin–orbit coupling a gap in r²SCAN+rVV10 is usually too narrow, so it needn't be nearer the real one than the gap without."], "caution": "Some of these results are doubtful; see the notes after them.", "structure": {"cell": {"a": 7.509, "c": 13.553}, "sites": [["K", "2b", 0, 0, 0], ["Pb", "2c", "1/3", "2/3", 0.25], ["Sb", "2d", "2/3", "1/3", 0.25], ["Br", "12i", 0.0213, 0.3754, 0.6268]], "relaxed_in": "r²SCAN+rVV10", "starting_structure": "a calculated one from the Alexandria database"}, "values": {"refractive_index_at_long_wavelengths": 2.09, "electronic_permittivity": 4.38, "refractive_index_at_589_nm": 2.21, "refractive_index_at_589_nm_by_polarisation": {"across c": 2.22, "along c": 2.19}, "birefringence_at_long_wavelengths": 0.028, "birefringence_at_589_nm": 0.036, "abbe_number": 12, "onset_of_direct_absorption_at_1_per_μm_eV": 3.54, "onset_above_band_gap_eV": 0.09, "onset_of_direct_absorption_at_10_per_μm_eV": 3.74, "direct_absorption_at_589_nm_per_μm": 0, "efficiency_of_an_ideal_solar_cell_0.5_μm_thick_by_direct_absorption_percent": 1.1}, "ground_state": {"method": "r²SCAN+rVV10", "program": "dft", "energy_above_hull_meV_per_atom": 43, "magnetic_order": "none"}, "notes_on_the_results": {"notes": ["Every transition is moved up by 0.45 eV, which makes the least direct gap 3.44 eV, as in HSE06. That is also its band gap.", "The transition across r²SCAN+rVV10's least direct gap, at Γ, is weak: its Kane energy 2|p|²/m is 0.88 eV, as a mean over polarisations (0.00 across c and 2.6 along c). That is summed over the 2 transitions within about 0.03 eV of the lowest. The first transition at that point whose mean Kane energy is 1 eV or more lies 0.57 eV higher.", "Some polarisation reaches 1 per μm at 3.48 eV, and at 3.68 eV all of them do, a spread of 0.20 eV. By axis, it is first reached at 3.68 eV across c and 3.48 eV along c.", "Up to 10 eV, the mean ε₂, smoothed by 0.1 eV, has peaks of 7.9 at 4.1 eV, 13 at 5.6 eV and 5.7 at 6.4 eV.", "Spin–orbit coupling, which is left out, narrows the least direct gap by 0.35 eV, and may move the onsets by as much. A solar cell's efficiency could be far from this one."]}, "run_times": {"this_property": ["HSE06 single point with band energies (18 atoms, 18 k-points, bands at 3 k-points): 32 s on 32 vCPUs (Intel Xeon).", "r²SCAN+rVV10 single point with independent-particle optics (18 atoms, 32 k-points, 192 bands, k·p interpolation between the k-points): 79 s on 4 vCPUs (Intel Xeon).", "r²SCAN+rVV10 single point with independent-particle optics (18 atoms, 32 k-points, 1 k-point for the optics, 45 empty bands): 38 s on 4 vCPUs (Intel Xeon).", "Together these used 25 vCPU-minutes."]}}